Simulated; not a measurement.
{"material": "Sb(0001) on VN(001) (rock salt structure)", "family": "metal films on conducting carbides and nitrides", "design": {"metal": "Sb(0001)", "substrate": "VN(001)"}, "interface": "Sb(0001) on VN(001) (rock salt structure)", "metal_structure": "α-arsenic", "model": "A clean film on a clean face, at 0 K. It is strained to a common cell with at least six of its atoms to a layer, and never to a smaller one or a multiple of that, even where the two lattices match, so it usually meets the face at many different sites. The work of adhesion is the work to part them, or twice the metal's surface energy if that is less. The contact angle follows from it by the Young–Dupré equation.", "method": "r²SCAN+rVV10 with PAW at 450 eV, in the DFT code. The learned potential PET-MAD searched for the face's reconstruction and the film's placing, and DFT relaxed the lowest that it found, with the ceramic's lower half held and the film's outer layers rigid. There is no dipole correction. Each material's crystal and surface energy, and an insulator's band edges, were calculated once beforehand, and aren't among this design's timed runs.", "check_against_measurements": {"summary": "The work of adhesion was compared with published wetting, mostly read at second hand (Samsonov 1980, Xiao 1996, Nicholas 1998, Frage 2002, and others). Nearly all is of liquid drops, whose works were divided by 0.78, the median ratio of the liquids' measured tensions to the calculated surface energies. Only six pairs on these crystals were scored, too few for a verdict. Changes between Ag, Cu, Co and Ni on TiN were 0.89 J/m² off, against 1.68 for predicting none. The one change of substrate was 2.7 J/m² off, against a single doubtful angle for Co on ZrN, so the least change is supported only for a change of metal. On TiN and TiC, Ag, Cu, Co and Sn came out 0.5 to 1.2 J/m² too high. Pairs that reacted in the laboratory or were disputed were left out, though some are allowed here, such as Co on TiC. The angle was not scored, and the height is unchecked. Those six are all on the rock salt structure. Two that were found later, Cu on Mo₂C and Ag on Ti₂SnC, were missed by 0.1 and 0.2 J/m². The second was calculated to wet fully, so its value is just twice silver's surface energy. The other structures are unchecked, as are films of Sb, Bi and compounds.", "properties": {"work of adhesion": {"bar": "missed, with an error in a change of 1.30 J/m² where at most 0.45 was allowed, on 4 independent changes where 8 were needed", "least_change_taken_as_resolved": "1.5 J/m²"}}}, "work_of_adhesion_J_per_m2": 0.6, "work_to_part_J_per_m2": 0.67, "work_to_part_before_sides_relax_J_per_m2": 0.87, "work_to_part_by_PET_MAD_J_per_m2": 0.51, "given_back_as_sides_relax_J_per_m2": {"film": 0.07, "ceramic": 0.13}, "contact_angle_degrees": 0, "metal_surface_energy_J_per_m2": 0.3, "ceramic_surface_energy_mean_of_both_faces_J_per_m2": 1.33, "first_layer_above_highest_ceramic_atom_angstrom": 2.68, "first_layer_to_nearest_ceramic_atom": {"Sb–V": {"least_angstrom": 2.88, "mean_angstrom": 3.02, "film_atoms": 6, "film_atoms_near_the_least": 5, "near_means_within_angstrom": 0.35}, "Sb–N": {"least_angstrom": 2.92, "mean_angstrom": 3.1, "film_atoms": 6, "film_atoms_near_the_least": 5, "near_means_within_angstrom": 0.35}}, "in_the_top_angstrom_of_a_cell_of_the_bare_face": "1 N and 1 V", "area_angstrom2": 100.5, "film_principal_strains": [0.0516, -0.018], "angle_as_laid_between_film_shortest_in_plane_bond_and_face_shortest_repeat_degrees": 0.0, "k_mesh": [3, 2, 1], "crystals": ["Sb is indexed in R-3m, with a = 4.328 Å, c = 11.344 Å, as DFT relaxed it. It started from the Crystallography Open Database's entry 9009655, which PET-MAD relaxed first."], "structure_relaxed_by_PET_MAD": {"cell_angstrom": [[-8.682, 0.0, 0.0], [-2.894, -11.576, 0.0], [0.0, 0.0, 29.282]], "elements": ["V", "V", "V", "V", "V", "V", "V", "V", "V", "V", "V", "V", "N", "N", "N", "N", "N", "N", "N", "N", "N", "N", "N", "N", "V", "V", "V", "V", "V", "V", "V", "V", "V", "V", "V", "V", "N", "N", "N", "N", "N", "N", "N", "N", "N", "N", "N", "N", "V", "V", "V", "V", "V", "V", "V", "V", "V", "V", "V", "V", "N", "N", "N", "N", "N", "N", "N", "N", "N", "N", "N", "N", "V", "V", "V", "V", "V", "V", "V", "V", "V", "V", "V", "V", "N", "N", "N", "N", "N", "N", "N", "N", "N", "N", "N", "N", "Sb", "Sb", "Sb", "Sb", "Sb", "Sb", "Sb", "Sb", "Sb", "Sb", "Sb", "Sb", "Sb", "Sb", "Sb", "Sb", "Sb", "Sb", "Sb", "Sb", "Sb", "Sb", "Sb", "Sb", "Sb", "Sb", "Sb", "Sb", "Sb", "Sb", "Sb", "Sb", "Sb", "Sb", "Sb", "Sb"], "positions_angstrom": [[-7.221, -7.237, 5.735], [-7.221, -4.343, 5.735], [-7.221, -1.449, 5.735], [-4.327, -7.237, 5.735], [-4.327, -4.343, 5.735], [-4.327, -1.449, 5.735], [-7.221, -10.131, 5.735], [-10.115, -7.237, 5.735], [-1.433, -4.343, 5.735], [-1.433, -1.449, 5.735], [-4.327, -10.131, 5.735], [-10.115, -10.131, 5.735], [-8.671, -5.789, 5.5], [-8.671, -2.895, 5.5], [-8.671, -0.001, 5.5], [-5.777, -5.789, 5.5], [-5.777, -2.895, 5.5], [-5.777, -0.001, 5.5], [-8.671, -8.683, 5.5], [-2.883, -5.789, 5.5], [-2.883, -2.895, 5.5], [-2.883, -0.001, 5.5], [-5.777, -8.683, 5.5], [-2.883, -8.683, 5.5], [-8.682, -8.682, 7.63], [-8.682, -5.788, 7.63], [-8.682, -2.894, 7.63], [-5.788, -8.682, 7.63], [-5.788, -5.788, 7.63], [-5.788, -2.894, 7.63], [-5.788, 0.0, 7.63], [-2.894, -8.682, 7.63], [-2.894, -5.788, 7.63], [-2.894, -2.894, 7.63], [-2.894, 0.0, 7.63], [0.0, 0.0, 7.63], [-7.235, -7.235, 7.63], [-7.235, -4.341, 7.63], [-7.235, -1.447, 7.63], [-4.341, -7.235, 7.63], [-4.341, -4.341, 7.63], [-4.341, -1.447, 7.63], [-7.235, -10.129, 7.63], [-10.129, -7.235, 7.63], [-1.447, -4.341, 7.63], [-1.447, -1.447, 7.63], [-4.341, -10.129, 7.63], [-10.129, -10.129, 7.63], [-7.346, -7.224, 9.857], [-7.183, -4.288, 9.965], [-7.19, -1.523, 9.908], [-4.37, -7.106, 9.824], [-4.378, -4.415, 9.933], [-4.356, -1.394, 9.901], [-7.221, -10.286, 9.765], [-9.983, -7.209, 9.828], [-1.471, -4.231, 9.912], [-1.468, -1.541, 9.913], [-4.199, -10.128, 9.817], [-10.27, -10.136, 9.821], [-8.67, -5.706, 9.726], [-8.655, -2.904, 9.721], [-0.001, -0.076, 9.713], [-5.852, -5.781, 9.725], [-5.745, -2.904, 9.74], [-5.847, -0.007, 9.691], [-8.674, -8.748, 9.678], [-2.848, -5.761, 9.705], [-2.952, -2.899, 9.736], [-2.827, -0.023, 9.696], [-5.787, -8.677, 9.686], [-2.891, -8.598, 9.677], [-8.684, -8.628, 11.611], [-8.691, -5.947, 11.757], [-8.722, -2.885, 11.698], [-5.764, -8.626, 11.575], [-5.645, -5.848, 11.754], [-5.879, -2.795, 11.794], [-8.616, -11.605, 11.646], [-2.881, -8.757, 11.619], [-2.931, -5.776, 11.656], [-2.784, -2.892, 11.794], [-5.881, -11.611, 11.65], [-11.584, -11.415, 11.738], [-7.201, -7.268, 11.872], [-7.238, -4.346, 11.873], [-7.272, -1.391, 11.868], [-4.276, -7.282, 11.811], [-4.328, -4.34, 11.905], [-4.347, -1.447, 11.923], [-7.227, -10.112, 11.708], [-10.164, -7.276, 11.811], [-1.426, -4.374, 11.882], [-1.437, -1.403, 11.883], [-4.394, -10.104, 11.805], [-10.076, -10.109, 11.811], [-2.487, -2.753, 14.705], [-4.977, -6.415, 14.683], [-7.24, -10.405, 14.742], [-6.566, -2.684, 14.697], [-9.075, -6.418, 14.635], [-2.923, -10.672, 14.627], [-4.603, -4.023, 16.303], [-7.06, -7.82, 16.206], [-9.417, -11.74, 16.201], [-8.913, -3.937, 16.126], [-2.716, -7.885, 15.857], [-5.136, -11.78, 16.196], [-0.004, -1.489, 18.49], [-2.416, -5.348, 18.49], [-4.828, -9.207, 18.49], [-4.346, -1.489, 18.49], [-6.757, -5.348, 18.49], [-9.169, -9.207, 18.49], [-2.255, -2.776, 20.001], [-4.667, -6.634, 20.001], [-7.079, -10.493, 20.001], [-6.596, -2.776, 20.001], [-9.008, -6.634, 20.001], [-2.738, -10.493, 20.001], [-4.506, -4.062, 22.272], [-6.918, -7.92, 22.272], [-9.33, -11.779, 22.272], [-8.847, -4.062, 22.272], [-2.577, -7.92, 22.272], [-4.989, -11.779, 22.272], [-0.004, -1.489, 23.782], [-2.416, -5.348, 23.782], [-4.828, -9.207, 23.782], [-4.346, -1.489, 23.782], [-6.757, -5.348, 23.782], [-9.169, -9.207, 23.782]]}, "structure_relaxed_by_DFT": {"cell_angstrom": [[-8.682, 0.0, 0.0], [-2.894, -11.576, 0.0], [0.0, 0.0, 29.282]], "elements": ["V", "V", "V", "V", "V", "V", "V", "V", "V", "V", "V", "V", "N", "N", "N", "N", "N", "N", "N", "N", "N", "N", "N", "N", "V", "V", "V", "V", "V", "V", "V", "V", "V", "V", "V", "V", "N", "N", "N", "N", "N", "N", "N", "N", "N", "N", "N", "N", "V", "V", "V", "V", "V", "V", "V", "V", "V", "V", "V", "V", "N", "N", "N", "N", "N", "N", "N", "N", "N", "N", "N", "N", "V", "V", "V", "V", "V", "V", "V", "V", "V", "V", "V", "V", "N", "N", "N", "N", "N", "N", "N", "N", "N", "N", "N", "N", "Sb", "Sb", "Sb", "Sb", "Sb", "Sb", "Sb", "Sb", "Sb", "Sb", "Sb", "Sb", "Sb", "Sb", "Sb", "Sb", "Sb", "Sb", "Sb", "Sb", "Sb", "Sb", "Sb", "Sb", "Sb", "Sb", "Sb", "Sb", "Sb", "Sb", "Sb", "Sb", "Sb", "Sb", "Sb", "Sb"], "positions_angstrom": [[-7.221, -7.237, 5.735], [-7.221, -4.343, 5.735], [-7.221, -1.449, 5.735], [-4.327, -7.237, 5.735], [-4.327, -4.343, 5.735], [-4.327, -1.449, 5.735], [-7.221, -10.131, 5.735], [-10.115, -7.237, 5.735], [-1.433, -4.343, 5.735], [-1.433, -1.449, 5.735], [-4.327, -10.131, 5.735], [-10.115, -10.131, 5.735], [-8.671, -5.789, 5.5], [-8.671, -2.895, 5.5], [-8.671, -0.001, 5.5], [-5.777, -5.789, 5.5], [-5.777, -2.895, 5.5], [-5.777, -0.001, 5.5], [-8.671, -8.683, 5.5], [-2.883, -5.789, 5.5], [-2.883, -2.895, 5.5], [-2.883, -0.001, 5.5], [-5.777, -8.683, 5.5], [-2.883, -8.683, 5.5], [-8.682, -8.682, 7.63], [-8.682, -5.788, 7.63], [-8.682, -2.894, 7.63], [-5.788, -8.682, 7.63], [-5.788, -5.788, 7.63], [-5.788, -2.894, 7.63], [-5.788, 0.0, 7.63], [-2.894, -8.682, 7.63], [-2.894, -5.788, 7.63], [-2.894, -2.894, 7.63], [-2.894, 0.0, 7.63], [0.0, 0.0, 7.63], [-7.235, -7.235, 7.63], [-7.235, -4.341, 7.63], [-7.235, -1.447, 7.63], [-4.341, -7.235, 7.63], [-4.341, -4.341, 7.63], [-4.341, -1.447, 7.63], [-7.235, -10.129, 7.63], [-10.129, -7.235, 7.63], [-1.447, -4.341, 7.63], [-1.447, -1.447, 7.63], [-4.341, -10.129, 7.63], [-10.129, -10.129, 7.63], [-7.412, -7.225, 9.798], [-7.174, -4.406, 9.902], [-7.138, -1.439, 9.861], [-4.352, -7.06, 9.762], [-4.38, -4.435, 9.858], [-4.408, -1.388, 9.848], [-7.225, -10.27, 9.728], [-9.962, -7.198, 9.765], [-1.435, -4.133, 9.817], [-1.428, -1.634, 9.817], [-4.202, -10.134, 9.748], [-10.337, -10.141, 9.812], [-8.702, -5.68, 9.692], [-8.551, -2.894, 9.695], [-0.027, -0.105, 9.686], [-5.866, -5.835, 9.696], [-5.765, -2.921, 9.733], [-5.859, 0.061, 9.684], [-8.706, -8.785, 9.678], [-2.81, -5.748, 9.695], [-3.014, -2.89, 9.713], [-2.831, -0.047, 9.696], [-5.798, -8.674, 9.692], [-2.905, -8.566, 9.67], [-8.632, -8.694, 11.58], [-8.628, -5.976, 11.707], [-8.833, -2.899, 11.638], [-5.774, -8.628, 11.562], [-5.634, -5.794, 11.703], [-5.829, -2.731, 11.742], [-8.67, -11.561, 11.636], [-2.872, -8.763, 11.587], [-2.918, -5.766, 11.607], [-2.894, -2.947, 11.723], [-5.858, -11.611, 11.618], [-11.53, -11.491, 11.702], [-7.172, -7.264, 11.822], [-7.231, -4.339, 11.81], [-7.285, -1.411, 11.859], [-4.269, -7.273, 11.761], [-4.358, -4.314, 11.878], [-4.345, -1.43, 11.896], [-7.196, -10.111, 11.723], [-10.142, -7.275, 11.752], [-1.436, -4.39, 11.812], [-1.472, -1.425, 11.806], [-4.377, -10.123, 11.764], [-10.075, -10.102, 11.833], [-2.517, -2.846, 14.62], [-5.004, -6.478, 14.551], [-7.31, -10.555, 14.609], [-6.575, -2.731, 14.621], [-9.056, -6.459, 14.513], [-2.986, -10.784, 14.519], [-4.62, -4.112, 16.195], [-7.076, -7.921, 16.031], [-9.479, -11.819, 16.106], [-8.899, -3.987, 15.982], [-2.715, -7.97, 15.562], [-5.199, -11.906, 16.067], [-0.031, -1.553, 18.272], [-2.442, -5.411, 18.272], [-4.854, -9.27, 18.272], [-4.372, -1.553, 18.272], [-6.783, -5.411, 18.272], [-9.195, -9.27, 18.272], [-2.282, -2.839, 19.783], [-4.693, -6.698, 19.783], [-7.105, -10.556, 19.783], [-6.623, -2.839, 19.783], [-9.034, -6.698, 19.783], [-2.764, -10.556, 19.783], [-4.533, -4.125, 22.054], [-6.944, -7.984, 22.054], [-9.356, -11.842, 22.054], [-8.874, -4.125, 22.054], [-2.603, -7.984, 22.054], [-5.015, -11.842, 22.054], [-0.031, -1.553, 23.564], [-2.442, -5.411, 23.564], [-4.854, -9.27, 23.564], [-4.372, -1.553, 23.564], [-6.783, -5.411, 23.564], [-9.195, -9.27, 23.564]]}, "work_of_adhesion_is_capped": "The calculated work to part is larger than the metal's own work of cohesion, so the work of adhesion is the latter. The work to part is the interface's, and a margin of under about 0.1 J/m² doesn't settle which would break first.", "run_times": ["search of a film's placings with PET-MAD (132 atoms): 145 s on 16 vCPUs (AMD EPYC).", "r²SCAN+rVV10 relaxation of a slab, 5 runs (36 to 132 atoms): 37 to 880 s each on 16 vCPUs (AMD EPYC, Intel Xeon)."]}